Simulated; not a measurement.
{"formula": "Ag2GaGeSe4", "space_group": "I-4", "property": "plasma frequency and Fermi velocity", "method": {"name": "r²SCAN+rVV10", "program": "The DFT code and BoltzTraP2 26.3.1", "known_error": "In our tests on 28 metals, its plasma frequencies missed the measured ones by 13% in the median and were mostly too high, most of all in the magnets Fe and FeSn, at 1.7 and 2.6 times the measured."}, "notes": ["BoltzTraP2 interpolated the bands from 150 irreducible k-points. The sums over the Fermi surface are at 300 K, without spin–orbit coupling. The plasma frequency is Drude's, unscreened. All electrons are taken to have one mean free path λ, which isn't calculated. Correlations that make electrons heavier are left out."], "values": {"plasma_frequency_eV": 1.83, "rms_fermi_velocity_1e5_m_per_s": 2.57, "resistivity_times_mean_free_path_1e-16_ohm_m2": 38.9, "lowest_plasma_frequency_eV": 1.31, "highest_plasma_frequency_eV": 2.04, "resistivity_times_mean_free_path_along_best_axis_1e-16_ohm_m2": 31.5, "resistivity_times_mean_free_path_along_worst_axis_1e-16_ohm_m2": 73.5}, "structure": {"cell": {"a": 6.006, "c": 11.336}, "sites": [["Ag", "2a", 0, 0, 0], ["Ag", "2c", 0, 0.5, 0.25], ["Ga", "2b", 0, 0, 0.5], ["Ge", "2d", 0, 0.5, 0.75], ["Se", "8g", 0.2286, 0.2404, 0.6217]], "relaxed_in": "r²SCAN+rVV10", "starting_structure": "a calculated one from the Alexandria database"}, "ground_state": {"method": "r²SCAN+rVV10", "program": "dft", "energy_above_hull_meV_per_atom": 104, "magnetic_order": "none"}, "notes_on_the_results": {"notes": ["The plasma frequency is 2.04 eV in the ab plane and 1.31 along c, with a root mean square of 1.83. On their own k-mesh, these sums have 0.50 states per eV and atom at the Fermi level.", "The resistivity times λ is 31.5 × 10⁻¹⁶ Ω m² in the ab plane and 73.5 along c, with a harmonic mean of 38.9."]}, "run_times": {"this_property": ["r²SCAN+rVV10 single point with band energies, 3 runs (8 atoms, 245 k-points): from 13 s (bands at 67 k-points) to 27 s (bands at 320 k-points) on 16 vCPUs (AMD EPYC), summing to 56 s.", "BoltzTraP2, band interpolation and Boltzmann transport, 2 runs (8 atoms, 1 band): 2 s (67 irreducible k-points) and 3 s (150 irreducible k-points) on 4 vCPUs (AMD EPYC).", "Together these used 15 vCPU-minutes."]}}